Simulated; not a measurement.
{"formula": "MgZr2O5", "space_group": "Cmcm", "property": "dielectric response", "method": {"name": "r²SCAN perturbation theory, at 0 K", "program": "dft", "known_error": "In our tests against measurements, in r²SCAN, electronic permittivities under 5, in transition metals' compounds, were typically 10% off (4 crystals), and static ones under 20 were 4% off (85, mostly measured at room temperature)."}, "notes": ["The indices and the reflectance, at normal incidence, hold well below the gap and above the vibrations, and the polarisability is by Clausius and Mossotti's relation. A single permittivity is a mean over directions, and the single index and the reflectance follow from the mean electronic permittivity. The principal indices are listed lowest first, and the birefringence is their spread.", "Tensors have x along a and y in the plane of a and b, and a Born tensor is that of the atom at its site's listed position, with a row for each direction of the field. An element's sites are numbered in the structure's order.", "The listed frequencies are harmonic, at Γ and transverse, with each degenerate set given once. Stability away from Γ wasn't calculated.", "The remaining notes are on the crystal's structure and ground state.", "The gap in r²SCAN is typically 20 to 30% too narrow, by our tests."], "values": {"static_permittivity": 13.2, "electronic_permittivity": 3.72, "ionic_permittivity": 9.48, "refractive_index": 1.93, "principal_refractive_indices": [1.892, 1.93, 1.967], "birefringence": 0.075, "reflectance_below_the_gap": 0.101, "electronic_polarisability_Å3_per_formula_unit": 12.3, "static_permittivity_tensor": [[12.5, 0, 0], [0, 12.6, 0], [0, 0, 14.5]], "electronic_permittivity_tensor": [[3.73, 0, 0], [0, 3.87, 0], [0, 0, 3.58]], "born_charges_e": [{"site": "Mg", "mean": 2.19, "tensor": [[1.87, 0, 0], [0, 2.24, 0], [0, 0, 2.47]]}, {"site": "Zr", "mean": 4.9, "tensor": [[5.04, 0, 0], [0, 5.19, 0.35], [0, 0.72, 4.48]]}, {"site": "O1", "mean": -2.45, "tensor": [[-1.87, 0, 0], [0, -1.73, 0], [0, 0, -3.75]]}, {"site": "O2", "mean": -2.2, "tensor": [[-1.01, 0, 0], [0, -3.35, 0.26], [0, 0.21, -2.23]]}, {"site": "O3", "mean": -2.58, "tensor": [[-4.02, 0, 0], [0, -2.09, -0.46], [0, -0.24, -1.61]]}], "infrared_active_frequencies_cm-1": [83, 166, 219, 262, 262, 301, 308, 331, 343, 355, 365, 408, 453, 535, 561, 620, 676, 690], "permittivity_that_each_adds": [0.18, 0.0, 0.03, 0.44, 1.82, 0.02, 0.72, 1.48, 1.61, 0.11, 0.57, 0.59, 0.78, 0.86, 0.02, 0.01, 0.03, 0.23], "other_optical_frequencies_cm-1": [97, 138, 139, 169, 170, 172, 191, 229, 236, 236, 249, 299, 310, 354, 355, 359, 411, 428, 458, 459, 492, 513, 602, 613, 622, 713, 728], "highest_polar_longitudinal_frequency_cm-1": 807}, "structure": {"cell": {"a": 3.975, "b": 10.375, "c": 10.458}, "sites": [["Mg", "4c", 0, 0.185, 0.25], ["Zr", "8f", 0, 0.1369, 0.5691], ["O", "4c", 0, 0.769, 0.25], ["O", "8f", 0, 0.0486, 0.1138], ["O", "8f", 0, 0.3048, 0.069]], "relaxed_in": "r²SCAN", "starting_structure": "a calculated one from the Open Quantum Materials Database"}, "ground_state": {"method": "r²SCAN", "program": "dft", "energy_above_hull_meV_per_atom": 54, "magnetic_order": "none"}, "notes_on_the_results": {"notes": ["Of the 9.48 that the ions add to the mean permittivity, 1.82 comes from the vibration at 262 cm⁻¹ (kinetic energy 73% O and 21% Mg), 1.61 from that at 343 cm⁻¹ (88% O) and 1.48 from that at 331 cm⁻¹ (86% O and 14% Zr). The lowest vibration that adds 0.1 or more is at 83 cm⁻¹ (72% Zr and 26% O), and adds 0.18. The polar vibrations' mean frequency, weighted by what each adds and taken over inverse squares, is 293 cm⁻¹.", "The lowest optical vibration's kinetic energy is 72% Zr and 26% O, and the highest one's 89% O.", "The structure's symmetry forbids piezoelectricity."]}, "run_times": {"this_property": ["r²SCAN DFPT Γ-point phonons, permittivity and Born charges with their ground state (16 atoms, 48 k-points, further k-points of its own for the field's response): 83 s on 16 vCPUs (Intel Xeon)."]}}